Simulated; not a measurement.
{"formula": "LiGaTe2", "space_group": "I-42d", "property": "relaxed structure and ground state", "method": {"name": "vdW-DF-cx", "program": "VASP 6.6.1", "in_general": "The crystal is relaxed with density functional theory in VASP, a plane-wave PAW code, using vdW-DF-cx, a nonlocal van der Waals functional, with spin. DFT starts from a learned potential's guess (PET-MAD or PET-OMat) where that lies near the starting structure, and from the starting structure too where the guess goes far. A few collinear magnetic orders are tried wherever a moment survives, and the relaxation keeps the starting symmetry unless such an order lowers it. All this is at 0 K, for perfectly ordered crystals, without zero-point energy, spin–orbit coupling or a Hubbard U. VASP gives the energies, forces and stresses, and our own optimiser moves the atoms and the cell, with the stress corrected for the finite cutoff.", "caveats": ["Spin–orbit coupling, which is left out, may narrow this gap. In our tests on 257 tellurides, pooled over methods from PBE and r²SCAN to hybrids and G₀W₀, it took 0.2 eV off the gap in the median, and up to 0.6."]}, "values": {"volume_Å3_per_atom": 29.78, "density_g_per_cm3": 4.63, "formation_energy_eV_per_atom": -0.57, "band_gap_eV": 1.68, "least_direct_gap_eV": 1.68, "magnetic_order": "none"}, "structure": {"cell": {"a": 6.354, "c": 11.8}, "sites": [["Li", "4a", 0, 0, 0], ["Ga", "4b", 0, 0, 0.5], ["Te", "8d", 0.2637, 0.25, 0.125]], "relaxed_in": "vdW-DF-cx", "starting_structure": "a calculated one from the Materials Project", "before_relaxation": {"space_group": "I-42d", "cell": {"a": 6.357, "c": 11.859}, "sites": [["Li", "4a", 0, 0, 0], ["Ga", "4b", 0, 0, 0.5], ["Te", "8d", 0.2661, 0.25, 0.125]]}}, "notes_on_the_results": {"notes": ["Relaxed LiGaTe₂: space group I-42d, 8 atoms in the primitive cell, 29.78 Å³ per atom, 4.63 g/cm³", "Neighbours: Li has 4 Te at 2.74 Å [LiTe₄ tetrahedron, angles 107 to 115°]. Ga has 4 Te at 2.64 Å [GaTe₄ tetrahedron]. Te has 2 Ga at 2.64 Å and 2 Li at 2.74 Å.", "Formation energy: −0.570 eV per atom, from bcc Li (space group Im-3m), α-Ga (space group Cmce) and trigonal Te (space group P3_121).", "Magnetism: no moments survive from a start with parallel spins.", "Band gap (vdW-DF-cx): 1.68 eV, direct, at Γ. The conduction bands are as low at the zone-boundary point k = (0, 0, 1), to within 0.01 eV. Spin–orbit coupling, which is left out, may narrow this gap. In our tests on 257 tellurides, pooled over methods from PBE and r²SCAN to hybrids and G₀W₀, it took 0.2 eV off the gap in the median, and up to 0.6. Here k is in the reciprocal axes of the conventional cell."]}, "run_times": {"this_calculation": ["VASP, vdW-DF-cx single point, 2 runs (8 atoms): 27 s (3×3×3 k-mesh, spin-polarised, light settings) and 39 s (5×5×5 k-mesh) on 16 vCPUs.", "The learned potential PET-OMat, finite-difference Hessian to precondition DFT's relaxation (8 atoms): 8 s on 4 vCPUs (AMD EPYC).", "VASP, vdW-DF-cx relaxation (8 atoms, 3×3×3 k-mesh, 3 steps): 56 s on 16 vCPUs (AMD EPYC).", "VASP, vdW-DF-cx single point with band energies (8 atoms, 36 k-points, bands at 73 k-points): 54 s on 16 vCPUs (Intel Xeon).", "Together these used 47 vCPU-minutes."]}}